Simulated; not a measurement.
{"formula": "Mg2PaPuO8", "space_group": "Cmmm", "property": "refractive index and optical absorption", "method": {"name": "r²SCAN by independent particles, moved to HSE06's gap, without excitons, local fields, phonons or spin–orbit coupling", "program": "dft", "known_error": "We have no test on magnets, and in our tests on 54 other crystals with direct gaps over 1.2 eV, it missed the refractive index measured below the gap by 3% on average."}, "notes": ["Spin–orbit coupling, which is left out, splits a partly filled f shell, and may change the gap and this spectrum markedly.", "The onsets share the error of HSE06's gap. We have no test on such magnets, and in our tests on four magnetic dioxides of actinides HSE06 missed the measured gap by 0.3 eV on average.", "The remaining notes are on the crystal's structure and ground state.", "Few compounds of Pa have been made, so a missing competing phase is likelier than usual.", "A partly filled 5f shell has several states in r²SCAN, and a calculation can end in one that is up to 0.1 eV per atom above the lowest, with another gap and another ranking of the magnetic orders.", "r²SCAN puts the filled 5f levels of plutonium too high and the empty ones too low, so the real gap may be much wider than r²SCAN's, as it was by 1.5 to 2 eV in our tests of three dioxides.", "With spin–orbit coupling a gap in r²SCAN is usually too narrow, so it needn't be nearer the real one than the gap without.", "r²SCAN can choose the wrong magnetic order, or give one to a crystal that really has none."], "caution": "The crystal's structure or ground state is in some doubt; see the notes after the results.", "values": {"refractive_index_at_long_wavelengths": 2.2, "electronic_permittivity": 4.84, "refractive_index_at_589_nm": 2.34, "refractive_index_at_589_nm_by_polarisation": {"along a": 2.38, "along b": 2.11, "along c": 2.5}, "birefringence_at_long_wavelengths": 0.315, "birefringence_at_589_nm": 0.396, "abbe_number": null, "onset_of_direct_absorption_at_1_per_μm_eV": 2.44, "onset_above_band_gap_eV": 0.25, "onset_of_direct_absorption_at_10_per_μm_eV": 3.26, "direct_absorption_at_589_nm_per_μm": 0, "efficiency_of_an_ideal_solar_cell_0.5_μm_thick_by_direct_absorption_percent": 10.8}, "structure": {"cell": {"a": 6.589, "b": 6.628, "c": 6.948}, "sites": [["Mg", "4k", 0, 0, 0.2429], ["Pa", "2b", 0.5, 0, 0], ["Pu", "2c", 0.5, 0, 0.5], ["O", "4g", 0.1942, 0, 0], ["O", "4h", 0.2125, 0, 0.5], ["O", "8n", 0, 0.3051, 0.2699]], "relaxed_in": "r²SCAN", "starting_structure": "a calculated one from the Alexandria database"}, "ground_state": {"method": "r²SCAN", "program": "dft", "energy_above_hull_meV_per_atom": 51, "magnetic_order": "antiferromagnetic"}, "notes_on_the_results": {"notes": ["Every transition is moved up by 1.12 eV, which makes the least direct gap 2.24 eV, as in HSE06. The band gap in HSE06 is 2.19 eV, and without phonons nothing is absorbed between the two.", "The transition across r²SCAN's least direct gap is forbidden or nearly so: its Kane energy 2|p|²/m is under 0.01 eV. No transition at that point up to 3.0 eV higher has a mean Kane energy of 1 eV.", "Some polarisation reaches 1 per μm at 2.40 eV, and at 2.94 eV all of them do, a spread of 0.54 eV. By axis, it is first reached at 2.41 eV along a, 2.45 eV along b and 2.94 eV along c. In between, the strongest absorption falls back to 1.3 per μm, at 2.57 eV.", "Up to 9 eV, the mean ε₂, smoothed by 0.1 eV, has peaks of 3.2 at 3.5 eV, 3.7 at 5.4 eV, 6.0 at 7.4 eV and 3.8 at 8.5 eV.", "The mean index rises by 0.1270 from 656 to 486 nm, for an Abbe number of 10.5, which doesn't count, since the crystal absorbs at or near those wavelengths.", "Sunlight (AM1.5G) offers 10.7 mA/cm² above the band gap of 2.19 eV, of which a film 500 nm thick on a mirror, with no reflection at its front, absorbs 6.2. With only the radiative loss of a perfect absorber with that gap, a film's efficiency would be 10.8%.", "In a magnet one shift for all transitions is crude, and those within an ion's own shell, which colour many such crystals, are missing. With Pa and Pu, spin–orbit coupling could lower the edge by anything from almost nothing to about 1.2 eV, and no value from this spectrum is corrected for that. If p, d or f levels of Pa and Pu form a band edge, spin–orbit coupling mixes them, which can brighten a weak or forbidden transition, though not one that parity forbids, and can shrink the spread between polarisations. r²SCAN misplaces the f levels of Pa and Pu, so the transitions from or to them are unreliable.", "The remaining notes are on the crystal's structure and ground state.", "The ground state's moments on plutonium are the spins alone, without the orbital moments that spin–orbit coupling brings. The real moments on plutonium, and their order, may be quite different, or they may vanish."]}, "run_times": {"this_property": ["HSE06 single point with band energies, 2 runs (24 atoms, 30 k-points, bands at 10 k-points, spin-polarised): 9.6 to 13 min each on 16 vCPUs (Intel Xeon).", "PBEsol+U single point, 2 runs (24 atoms, 12 k-points, spin-polarised): 11 to 18 s each on 4 vCPUs (AMD EPYC).", "PBEsol+U search for the lowest filling of the orbitals (24 atoms, 12 k-points, spin-polarised, light settings): 39 s on 4 vCPUs (AMD EPYC).", "r²SCAN single point with independent-particle optics, 2 runs (24 atoms, 128 k-points, spin-polarised): 44 s (1 k-point for the optics, 79 empty bands) and 8.4 min (116 empty bands, k·p interpolation between the k-points) on 16 vCPUs.", "Together these used 8.6 vCPU-hours."]}}